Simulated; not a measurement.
{"material": "PbBi₂Te₄ on SnS₂", "family": "stacked monolayers of unlike semiconductors", "design": {"first": "SnS2", "second": "PbBi2Te4"}, "what": "The band offsets of one monolayer on another. The barrier for an electron is the second sheet's conduction edge less the first's, and for a hole the first's valence edge less the second's. Where a sheet's two faces are of different elements, the one named last faces the other sheet. A polar sheet's free structure may be given either way up. No sheet's stability was tested. Structures are Cartesian, in Å.", "method": "The programs are VASP 6.6.1 (our patched build r9) and our DFT code, both without spin polarisation. Each free sheet is relaxed in r²SCAN+rVV10 in VASP, within its structure type, after a rough relaxation in PBEsol. Its band edges against the vacuum are from HSE06 in VASP, plus a shift by spin–orbit coupling. Its r²SCAN edges, which are given for comparison, are also VASP's, without the coupling. For SnS₂, the spin–orbit shift is from r²SCAN in VASP. For PbBi₂Te₄, the spin–orbit shift is the difference between HSE06's bands with and without the coupling, in our DFT code. That sheet's bands are then interpolated onto a finer k-mesh, with the help of r²SCAN's bands with the coupling, also from our DFT code. A slightly strained common cell gives the spacing, the binding and the dipole that joining makes, which is added to the offsets. The stack is relaxed in r²SCAN+rVV10 in VASP, with no dipole correction. Its binding and dipole are from single points in r²SCAN+rVV10 in our DFT code, with a dipole correction and without spin–orbit coupling. The common cell stands for a twisted or incommensurate stack, on which the spacing and binding depend. The sheets' mixing of states and screening of each other are left out, as are excitons, and an alloy is one ordered cell. The check against measurements used only VASP, with spin–orbit shifts from r²SCAN, so the steps in our DFT code are untested against measurement.", "check_against_measurements": {"summary": "No barrier for electrons was scored against a measurement in this family. Five between dichalcogenides of Mo, W or Pt were missed by 0.07 eV on average (Baranowski 2017, Li 2021, Catanzaro 2023, Zhao 2024, Zhang 2025). The one that was found for another sheet, from MoS₂ into BN, is converted from two measurements for holes that disagree (Xing 2020, Huberich 2026), and the calculation is 1.3 eV under their mean. The barrier for holes failed its check, mostly through doubtful measurements that it missed by up to 2.8 eV, as from WSe₂ into SnS₂ (Zribi 2019). It was 0.4 to 0.5 eV too small into BN from three dichalcogenides (Ulstrup 2019, Sushko 2020, Magorrian 2022), and 0.4 too large from MoSe₂ into PbI₂ (Xiao 2020). From WS₂ into GaS it is 0.97 eV, against 0.58 for stoichiometric GaS and 0.92 for a sulphur-poor film (Lu 2021). The least change below is a guess from those misses. No binding energy was checked.", "properties": {"barrier for electrons": {"bar": "unchecked", "least_change_taken_as_resolved": "0.6 eV"}}, "failed": {"barrier for holes": "an error in a change of 1.12 eV, against a bar of 0.35 and 1.07 for predicting no change, mostly through three doubtful measurements among nine"}}, "caution": "Some of these results are doubtful; see the notes after them.", "first": {"name": "SnS2", "formula": "SnS2", "structure_type": "octahedra, like CdI₂", "edges_against_the_facing_vacuum_eV": {"r2SCAN": {"valence": -7.094, "conduction": -5.125}, "HSE06": {"valence": -7.396, "conduction": -4.936}, "HSE06_with_spin_orbit_shift": {"valence": -7.391, "conduction": -4.934}}, "edges_in_this_cell's_zone": ["0.28 Å⁻¹ from Γ", "M"], "gap_eV": 2.457, "least_direct_gap_eV": 2.74, "vacuum_rise_from_far_to_facing_side_eV": 0.0, "before_relaxing": {"symbols": ["S", "Sn", "S"], "cell": [[3.4892, 0.0, 0.0], [-1.7446, 3.021736, 0.0], [0.0, 0.0, 16.753491]], "positions": [[-0.0, 2.014491, 7.0], [0.0, 0.0, 8.376745], [1.7446, 1.007245, 9.753491]]}, "relaxed": {"symbols": ["S", "Sn", "S"], "cell": [[3.656027, 0.0, 0.0], [-1.828014, 3.166213, 0.0], [0.0, 0.0, 16.933342]], "positions": [[-0.0, 2.110808, 7.0], [-0.0, 0.0, 8.466671], [1.828014, 1.055404, 9.933342]]}}, "second": {"name": "PbBi2Te4", "formula": "PbBi2Te4", "structure_type": "seven planes, like GeBi₂Te₄", "edges_against_the_facing_vacuum_eV": {"r2SCAN": {"valence": -5.625, "conduction": -4.274}, "HSE06": {"valence": -5.757, "conduction": -4.276}, "HSE06_with_spin_orbit_shift": {"valence": -5.534, "conduction": -5.085}}, "edges_in_this_cell's_zone": ["0.12 Å⁻¹ from Γ", "Γ"], "gap_eV": 0.449, "least_direct_gap_eV": 0.602, "vacuum_rise_from_far_to_facing_side_eV": 0.0, "before_relaxing": {"symbols": ["Bi", "Te", "Te", "Pb", "Te", "Bi", "Te"], "cell": [[4.467684, -0.0, 0.0], [-2.233842, 3.869128, 0.0], [0.0, 0.0, 25.323528]], "positions": [[0.0, -0.0, 16.65275], [0.0, 2.579418, 14.619537], [2.233842, 1.289709, 18.323528], [2.233842, 1.289709, 12.661764], [0.0, 0.0, 10.703991], [0.0, 2.579418, 8.670778], [2.233842, 1.289709, 7.0]]}, "relaxed": {"symbols": ["Bi", "Te", "Te", "Pb", "Te", "Bi", "Te"], "cell": [[4.429005, 0.0, 0.0], [-2.214503, 3.835631, 0.0], [0.0, 0.0, 25.330709]], "positions": [[2.214503, 3.835631, 16.651741], [0.0, 2.557087, 14.618971], [2.214503, 1.278544, 18.330709], [2.214503, 1.278544, 12.665354], [4.429005, 0.0, 10.711737], [0.0, 2.557087, 8.678968], [2.214503, 1.278544, 7.0]]}}, "alignment": "type I, with both carriers lowest in PbBi₂Te₄", "barriers_from_first_into_second_eV": {"electron": -0.312, "hole": -1.696}, "stack": {"principal_strains": [[0.0249, 0.0249], [-0.0231, -0.0231]], "spacing_A": 3.385, "rigid_binding_meV_per_A2": 12.74, "rise_of_second_sheet_by_the_dipole_eV": -0.161, "before_relaxing": {"symbols": ["S", "Sn", "S", "S", "Sn", "S", "S", "Sn", "S", "S", "Sn", "S", "Bi", "Te", "Te", "Pb", "Te", "Bi", "Te", "Bi", "Te", "Te", "Pb", "Te", "Bi", "Te", "Bi", "Te", "Te", "Pb", "Te", "Bi", "Te"], "cell": [[7.493811, 0.0, 0.0], [-3.746906, 6.489831, 0.0], [0.0, 0.0, 31.756051]], "positions": [[0.0, 2.163276, 7.0], [0.0, 0.0, 8.466671], [1.873453, 1.081638, 9.933342], [-1.873453, 5.408192, 7.0], [-1.873453, 3.244915, 8.466671], [0.0, 4.326554, 9.933342], [3.746905, 2.163276, 7.0], [3.746905, 0.0, 8.466671], [5.620359, 1.081638, 9.933342], [1.873452, 5.408192, 7.0], [1.873452, 3.244915, 8.466671], [3.746905, 4.326554, 9.933342], [0.309999, 0.17, 15.10431], [1.558968, 2.333277, 17.13708], [-0.938969, 2.333276, 13.425342], [-0.938969, 2.333276, 19.090697], [4.056905, 2.333277, 21.044314], [1.558968, 2.333277, 23.077083], [-0.938969, 2.333276, 24.756051], [0.309999, 4.496553, 15.10431], [5.305873, 0.17, 17.13708], [2.807936, 0.169999, 13.425342], [2.807936, 0.169999, 19.090697], [0.31, 0.17, 21.044314], [5.305873, 0.17, 23.077083], [2.807936, 0.169999, 24.756051], [4.056904, 2.333276, 15.10431], [-2.187938, 4.496554, 17.13708], [2.807936, 4.496553, 13.425342], [2.807936, 4.496553, 19.090697], [0.309999, 4.496554, 21.044314], [-2.187938, 4.496554, 23.077083], [2.807936, 4.496553, 24.756051]]}, "relaxed": {"symbols": ["S", "Sn", "S", "S", "Sn", "S", "S", "Sn", "S", "S", "Sn", "S", "Bi", "Te", "Te", "Pb", "Te", "Bi", "Te", "Bi", "Te", "Te", "Pb", "Te", "Bi", "Te", "Bi", "Te", "Te", "Pb", "Te", "Bi", "Te"], "cell": [[7.493811, 0.0, 0.0], [-3.746906, 6.489831, 0.0], [0.0, 0.0, 31.823964]], "positions": [[-0.016453, 2.169477, 7.0], [-0.000713, 0.000295, 8.428934], [1.848385, 1.102674, 9.87583], [-1.859399, 5.418932, 7.004564], [5.626501, 3.241838, 8.440676], [0.006967, 4.329795, 9.893127], [3.745459, 2.157168, 7.010168], [3.743807, -0.000845, 8.449372], [5.611621, 1.060671, 9.882233], [1.877598, 5.397157, 7.004382], [1.873508, 3.248257, 8.439155], [3.779056, 4.324746, 9.865286], [0.310188, 0.175389, 14.982961], [1.565482, 2.323812, 17.058477], [-0.925631, 2.351534, 13.252038], [-0.938504, 2.33523, 19.042758], [4.056707, 2.333584, 21.024393], [1.556797, 2.335643, 23.098916], [-0.939051, 2.333641, 24.823964], [0.303967, 4.494563, 15.002098], [5.311781, 0.178461, 17.054698], [2.826891, 0.147407, 13.261619], [2.807234, 0.16875, 19.042914], [0.310012, 0.169476, 21.026361], [5.305951, 0.168593, 23.097922], [2.808252, 0.169419, 24.823582], [4.061479, 2.330083, 14.987457], [-2.201832, 4.496292, 17.062112], [2.773141, 4.500973, 13.278584], [2.807718, 4.495286, 19.042597], [0.30939, 4.496286, 21.033125], [-2.186271, 4.496757, 23.097562], [2.806619, 4.49661, 24.823566]]}}, "notes_on_the_results": {"warnings": ["One barrier is too near zero for this method to settle the type of alignment."]}, "run_times": ["HSE06 bands of a free sheet in our DFT code, on 12×12 k-points (7 atoms): 84 s on 16 vCPUs (Intel Xeon).", "HSE06 bands of a free sheet with spin–orbit coupling in our DFT code, on 12×12 k-points (7 atoms): 1,118 s on 16 vCPUs (Intel Xeon).", "r²SCAN bands of a free sheet with spin–orbit coupling in our DFT code, on 24×24 k-points (7 atoms): 52 s on 16 vCPUs (Intel Xeon).", "single point in r²SCAN+rVV10, in our DFT code, 3 runs (12 to 33 atoms): 11 to 28 s each on 8 vCPUs (AMD EPYC)."]}